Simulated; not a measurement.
{"material": "amorphous SiO₂/largely crystalline HfO₂ with an oxide layer of Pr, at 10.9×10¹⁴ cations/cm²", "family": "thinner and thicker dipole layers between amorphous silica and largely crystalline hafnia", "design": {"dopant": "Pr", "codopant": null, "share": 50, "cations": 12}, "added_cations_1e14_per_cm2": {"Pr": 10.88}, "method": "Learned potentials made this structure. NEP89 quenched the two films, and PET-MAD relaxed them, and then, with every mass set to 25 u, melted the middle of the stack at 5000 K, held it at 3200 K for 4.5 ps, cooled it to 1400 K in 9 ps and then to 100 K, and relaxed it. r²SCAN in our DFT code at 500 eV (PAW, Γ point, dipole correction) then relaxed it for up to 12 steps, towards 0.12 eV/Å. Atoms tagged 0 stayed where the potentials put them, and those tagged 2 moved as one body. The undoped stacks' and crystalline oxides' values were calculated beforehand in our DFT code, with the same PAW files. A threshold shift is the vacuum step of a blank, which is the same stack with a layer of HfO₂, less this stack's. The learned potential is poor for open 4f shells, so it melted La in place of Pr, and only the DFT relaxation tells the two apart. There Pr is trivalent, with its 4f electrons held in the core, so their levels are left out of the gap. The blank's layer has as many cations as this one. What HSE06 adds to the blank is taken from a blank with eight. No cell was tested for whether bonds still join the silica to the hafnia.", "check_against_measurements": "At this dose the method failed its check. With La, Al and Y, mean shifts from the blank were 0.37 V off, where predicting no shift gives 0.29, though the three came out in the measured order. From the stack with no layer, which wasn't the check's zero, they were 0.20 V off. The measured values were interpolated or scaled from other doses, and the other elements and quantities are unchecked at this one. No measured shift was compared for Pr.", "limits": "There is no silicon channel, gate metal or fixed charge, and the layer was put at the interface by hand. The potentials have no explicit long-range electrostatics. PET-MAD's energies favour large dipoles more than r²SCAN's do, so it probably exaggerates differences between layers. The slab's free faces can set its gap. The melt's height is fixed by an assumed volume for each oxide, which the added thickness mostly repeats.", "note": "This is one small glass. Its step scatters from glass to glass by 0.6 to 1.2 V, depending on the layer, so only the mean of many is a prediction. A state's shares are as our DFT code divides it among the atoms, and another division would give other shares.", "caution": "Some of these results are doubtful; see the notes after them.", "zero_of_the_shifts": "The blank only adds HfO₂ to HfO₂, which should shift nothing, yet its vacuum step lies 0.41 ± 0.05 V from that of the stack with no layer, for an unknown cause. So the zero of these shifts is unsure by about that much, and those from the blank were mostly more negative than the measured ones.", "threshold_shift_of_all_cells_V": {"mean": -0.858, "standard_error": 0.08, "cells": 127, "mean_from_the_stack_with_no_layer": -0.445}, "r2SCAN": {"vacuum_step_hafnia_less_silica_eV": -0.663, "slab_gap_eV": 3.754, "highest_filled_state_shares": {"O": 0.95, "Si": 0.0, "Hf": 0.01, "Pr": 0.04}, "lowest_empty_state_shares": {"O": 0.53, "Si": 0.04, "Hf": 0.01, "Pr": 0.41}, "threshold_shift_V": -1.466, "largest_force_left_eV_per_angstrom": 0.088, "dopants": {"Pr": {"effective_coordination_number": 5.25, "oxygen_bond_angstrom": 2.386, "share_of_its_oxygens_on_Si": 0.49, "share_of_its_oxygens_on_Hf": 0.41}}, "Si_O_Si_bridges": 40, "oxygens_on_one_Si": 16, "O_O_bonds": 0}, "structure_from_the_learned_potentials": {"cell_angstrom": [10.5, 10.5, 31.0], "elements": "O Si O O O O O O O O O O O Si Si Si O O Si Si O O O O Si Si O Si Si O Si O Si O O O O Si O Si Si O O O Si O O O O O Si O O O O O O O Si O Si O Si O O Si Si Si Si O O O O Hf O O O Hf O O O Hf O O Hf O O Hf Hf O O Hf O O O O Hf O O O O Hf Hf O Hf O Hf Hf O Hf O O O Hf O O Hf O O Hf O O O Hf Hf O Hf O O O O Hf Hf O O Hf O O O O O Hf O O O O O Pr Pr Pr Pr O Pr O O Pr Pr O O Pr O O O O Pr Pr O O O Pr O Pr O O", "tags": "100110001110111100110010000011100110110001111101011010011110000111001100121121222111221122211111122121222221211212221121221121112212211221112221111111111111111111111111111111", "positions_angstrom": [[8.268, 0.558, 11.66], [8.002, 7.991, 6.109], [7.133, 3.147, 7.48], [7.898, 6.558, 9.531], [2.8, 4.736, 11.02], [8.863, 3.274, 5.572], [6.727, 7.056, 5.722], [1.797, 2.548, 8.559], [9.977, 7.35, 12.546], [7.58, 3.79, 15.45], [1.2, 6.725, 10.511], [3.029, 1.208, 6.645], [3.24, 0.12, 12.595], [6.766, 0.95, 11.057], [9.467, 1.724, 11.955], [2.592, 5.451, 15.244], [7.755, 9.486, 5.447], [6.931, 1.698, 5.223], [7.876, 4.273, 16.967], [2.902, 9.121, 12.065], [6.109, 5.636, 7.855], [7.339, 0.576, 7.583], [10.37, 1.984, 10.612], [2.779, 5.827, 8.461], [5.842, 5.8, 6.268], [6.678, 1.872, 8.35], [9.803, 2.257, 8.028], [6.895, 0.259, 6.025], [4.87, 9.246, 9.591], [4.77, 4.637, 12.863], [3.238, 4.272, 12.531], [10.271, 7.116, 8.24], [10.006, 3.238, 6.709], [4.613, 1.423, 14.612], [0.21, 9.785, 15.064], [5.298, 10.439, 6.027], [5.605, 5.711, 10.45], [0.446, 0.849, 14.687], [10.113, 4.796, 7.155], [2.876, 5.554, 6.861], [8.895, 7.682, 8.899], [7.102, 2.087, 9.884], [10.255, 0.987, 13.184], [5.976, 10.266, 10.296], [0.265, 7.856, 11.221], [8.766, 3.05, 12.534], [8.03, 8.326, 7.694], [0.585, 4.364, 9.656], [1.516, 6.285, 6.276], [6.448, 8.753, 14.607], [3.336, 1.359, 13.624], [4.183, 9.732, 8.193], [6.038, 1.787, 12.188], [0.881, 2.665, 6.06], [4.234, 6.1, 6.137], [9.588, 8.453, 10.181], [3.396, 8.047, 13.134], [3.742, 8.927, 10.669], [1.872, 5.409, 9.852], [3.01, 3.944, 6.667], [10.464, 6.344, 6.816], [6.355, 4.455, 5.453], [4.367, 0.51, 7.23], [2.302, 5.019, 13.673], [2.033, 1.231, 14.642], [6.272, 6.465, 9.237], [2.219, 2.569, 6.979], [7.271, 3.165, 5.867], [0.348, 2.781, 9.271], [5.694, 7.958, 9.13], [9.401, 7.14, 5.81], [5.075, 1.674, 8.133], [8.914, 9.854, 19.869], [9.107, 10.061, 25.349], [5.288, 9.63, 20.518], [7.391, 9.969, 21.899], [5.607, 8.597, 23.956], [9.158, 5.951, 21.604], [2.107, 0.82, 23.769], [2.108, 3.346, 23.957], [7.358, 0.854, 25.725], [7.236, 8.566, 20.394], [6.936, 8.74, 18.316], [7.309, 7.248, 22.082], [7.356, 7.479, 24.245], [3.856, 6.105, 25.716], [8.988, 7.353, 20.076], [3.903, 3.181, 20.359], [2.108, 10.062, 25.35], [3.858, 8.913, 25.777], [9.105, 0.815, 23.766], [5.752, 0.722, 21.669], [7.391, 2.026, 22.07], [0.662, 10.093, 18.377], [0.342, 1.945, 22.093], [7.4, 4.728, 21.783], [7.409, 3.345, 20.286], [3.858, 0.855, 25.72], [2.108, 8.596, 23.958], [7.45, 5.804, 13.135], [5.608, 6.072, 23.764], [2.014, 5.888, 21.639], [3.857, 2.23, 24.25], [9.107, 3.34, 23.96], [5.607, 4.814, 25.346], [7.354, 3.665, 25.775], [3.856, 7.481, 24.247], [0.346, 3.245, 20.434], [7.356, 8.913, 25.772], [3.822, 8.211, 20.096], [3.88, 1.664, 22.055], [0.358, 3.662, 25.775], [9.091, 1.984, 20.155], [5.608, 10.064, 25.349], [9.109, 8.592, 23.957], [0.354, 6.103, 25.725], [9.089, 0.562, 21.617], [3.841, 7.243, 22.004], [9.111, 6.064, 23.764], [1.983, 0.642, 21.658], [2.102, 6.069, 23.767], [3.858, 3.664, 25.775], [0.34, 4.688, 21.923], [0.358, 8.718, 19.899], [0.357, 7.475, 24.25], [2.488, 9.672, 20.432], [5.624, 5.811, 21.636], [5.703, 1.998, 20.143], [0.358, 8.912, 25.777], [7.357, 6.106, 25.717], [1.946, 7.185, 20.064], [2.107, 4.813, 25.348], [7.356, 2.228, 24.251], [0.328, 7.21, 22.096], [9.224, 4.575, 19.993], [0.358, 2.227, 24.249], [5.607, 3.347, 23.955], [3.858, 3.344, 18.371], [3.784, 7.737, 18.117], [2.14, 1.973, 20.177], [5.61, 0.821, 23.768], [9.107, 4.812, 25.349], [0.355, 0.852, 25.721], [2.008, 4.531, 20.018], [4.081, 6.088, 15.501], [10.358, 1.777, 15.845], [2.419, 4.196, 16.271], [8.529, 7.312, 17.495], [5.326, 6.929, 13.673], [1.807, 8.73, 16.682], [2.372, 1.935, 17.306], [3.424, 10.387, 16.948], [8.75, 8.956, 13.855], [7.689, 3.144, 18.114], [1.432, 6.47, 15.737], [5.589, 9.688, 16.655], [9.401, 5.404, 14.157], [3.853, 4.659, 21.793], [6.895, 5.55, 17.294], [4.728, 5.535, 17.913], [5.643, 7.066, 20.04], [9.34, 5.003, 16.844], [0.248, 7.546, 18.083], [8.968, 7.321, 15.238], [6.733, 4.227, 11.638], [0.911, 5.243, 17.916], [0.426, 2.933, 18.365], [3.044, 2.676, 12.71], [1.305, 9.044, 11.662], [9.254, 1.078, 17.875], [5.641, 4.49, 19.974], [6.872, 1.88, 14.481], [0.286, 9.95, 21.625], [7.48, 0.523, 16.157]]}, "structure_after_r2SCAN": {"cell_angstrom": [10.5, 10.5, 31.0], "elements": "O Si O O O O O O O O O O O Si Si Si O O Si Si O O O O Si Si O Si Si O Si O Si O O O O Si O Si Si O O O Si O O O O O Si O O O O O O O Si O Si O Si O O Si Si Si Si O O O O Hf O O O Hf O O O Hf O O Hf O O Hf Hf O O Hf O O O O Hf O O O O Hf Hf O Hf O Hf Hf O Hf O O O Hf O O Hf O O Hf O O O Hf Hf O Hf O O O O Hf Hf O O Hf O O O O O Hf O O O O O Pr Pr Pr Pr O Pr O O Pr Pr O O Pr O O O O Pr Pr O O O Pr O Pr O O", "tags": "100110001110111100110010000011100110110001111101011010011110000111001100121121222111221122211111122121222221211212221121221121112212211221112221111111111111111111111111111111", "positions_angstrom": [[8.21, 0.507, 11.576], [8.002, 7.991, 6.109], [7.133, 3.147, 7.48], [7.897, 6.548, 9.515], [2.812, 4.548, 10.866], [8.863, 3.274, 5.572], [6.727, 7.056, 5.722], [1.797, 2.548, 8.559], [9.933, 7.246, 12.461], [7.523, 3.859, 15.126], [1.227, 6.672, 10.504], [3.029, 1.208, 6.645], [3.289, -0.076, 12.599], [6.714, 0.916, 11.017], [9.401, 1.687, 11.853], [2.376, 5.236, 14.992], [7.755, 9.486, 5.447], [6.931, 1.698, 5.223], [7.704, 4.256, 16.693], [2.877, 8.972, 12.014], [6.109, 5.636, 7.855], [7.339, 0.576, 7.583], [10.343, 1.951, 10.551], [2.779, 5.827, 8.461], [5.842, 5.8, 6.268], [6.678, 1.872, 8.35], [9.803, 2.257, 8.028], [6.895, 0.259, 6.025], [4.844, 9.198, 9.572], [4.72, 4.375, 12.749], [3.184, 4.052, 12.376], [10.271, 7.116, 8.24], [10.006, 3.238, 6.709], [4.48, 1.308, 14.586], [-0.019, 9.676, 14.828], [5.298, 10.439, 6.027], [5.562, 5.738, 10.441], [0.297, 0.727, 14.499], [10.113, 4.796, 7.155], [2.876, 5.554, 6.861], [8.895, 7.682, 8.899], [7.092, 2.077, 9.876], [10.243, 0.923, 12.982], [5.926, 10.23, 10.282], [0.262, 7.791, 11.194], [8.698, 3.008, 12.43], [8.03, 8.326, 7.694], [0.535, 4.361, 9.627], [1.516, 6.285, 6.276], [6.268, 8.522, 14.432], [3.234, 1.203, 13.566], [4.183, 9.732, 8.193], [5.968, 1.761, 12.12], [0.881, 2.665, 6.06], [4.234, 6.1, 6.137], [9.592, 8.444, 10.172], [3.301, 7.833, 13.035], [3.715, 8.81, 10.617], [1.866, 5.36, 9.819], [3.01, 3.944, 6.667], [10.464, 6.344, 6.816], [6.355, 4.455, 5.453], [4.367, 0.51, 7.23], [2.173, 4.836, 13.406], [1.903, 1.047, 14.524], [6.266, 6.465, 9.239], [2.219, 2.569, 6.979], [7.271, 3.165, 5.867], [0.342, 2.775, 9.254], [5.716, 7.961, 9.08], [9.401, 7.14, 5.81], [5.075, 1.674, 8.133], [8.591, 9.716, 19.49], [8.754, 9.932, 24.977], [4.898, 9.478, 20.208], [7.039, 9.854, 21.509], [5.253, 8.469, 23.584], [8.804, 5.836, 21.241], [1.753, 0.692, 23.397], [1.754, 3.217, 23.585], [7.004, 0.726, 25.353], [6.872, 8.452, 20.026], [6.545, 8.673, 17.974], [6.934, 7.131, 21.716], [7.002, 7.35, 23.874], [3.502, 5.976, 25.345], [8.598, 7.214, 19.712], [3.566, 3.066, 20.009], [1.754, 9.934, 24.978], [3.505, 8.784, 25.405], [8.752, 0.686, 23.394], [5.391, 0.594, 21.296], [7.04, 1.903, 21.708], [0.368, 10.018, 18.036], [0.014, 1.826, 21.724], [7.063, 4.602, 21.458], [7.083, 3.221, 19.959], [3.504, 0.726, 25.348], [1.754, 8.467, 23.586], [7.377, 5.789, 12.951], [5.254, 5.943, 23.392], [1.673, 5.748, 21.298], [3.503, 2.101, 23.878], [8.753, 3.212, 23.589], [5.254, 4.685, 24.974], [7.0, 3.536, 25.404], [3.502, 7.352, 23.875], [-0.006, 3.133, 20.082], [7.002, 8.784, 25.4], [3.461, 8.055, 19.728], [3.53, 1.549, 21.69], [0.005, 3.533, 25.404], [8.748, 1.856, 19.804], [5.254, 9.935, 24.977], [8.755, 8.463, 23.586], [0.001, 5.974, 25.354], [8.738, 0.43, 21.247], [3.495, 7.12, 21.641], [8.757, 5.936, 23.393], [1.641, 0.522, 21.284], [1.748, 5.94, 23.395], [3.504, 3.535, 25.403], [-0.013, 4.58, 21.576], [0.062, 8.618, 19.559], [0.003, 7.347, 23.879], [2.106, 9.497, 20.102], [5.291, 5.686, 21.286], [5.37, 1.853, 19.768], [0.004, 8.783, 25.405], [7.003, 5.977, 25.345], [1.591, 7.014, 19.73], [1.753, 4.684, 24.977], [7.002, 2.099, 23.879], [-0.031, 7.106, 21.73], [8.868, 4.444, 19.671], [0.004, 2.098, 23.878], [5.253, 3.218, 23.583], [3.543, 3.283, 18.038], [3.331, 7.465, 17.78], [1.824, 1.812, 19.774], [5.256, 0.692, 23.396], [8.754, 4.684, 24.977], [0.001, 0.724, 25.349], [1.693, 4.372, 19.717], [3.901, 5.75, 15.286], [10.204, 1.683, 15.623], [2.019, 3.996, 15.967], [8.244, 7.28, 17.223], [5.203, 6.671, 13.554], [1.529, 8.589, 16.381], [2.035, 1.782, 17.088], [3.151, 10.214, 16.742], [8.526, 8.839, 13.644], [7.399, 3.05, 17.733], [1.245, 6.329, 15.4], [5.346, 9.685, 16.27], [9.371, 5.364, 14.034], [3.522, 4.536, 21.452], [6.69, 5.506, 16.999], [4.528, 5.434, 17.648], [5.278, 6.916, 19.655], [9.162, 4.991, 16.64], [-0.024, 7.457, 17.78], [8.883, 7.28, 15.066], [6.706, 4.172, 11.545], [0.737, 5.186, 17.642], [0.082, 2.853, 18.058], [2.947, 2.464, 12.575], [1.284, 8.988, 11.627], [8.992, 0.982, 17.564], [5.328, 4.343, 19.665], [6.682, 1.941, 14.357], [-0.063, 9.85, 21.278], [7.367, 0.386, 15.799]]}, "notes_on_the_results": {"known_limit": "Where our DFT code holds a lanthanide's 4f shell in the core, it uses pslibrary's PAW files with an added f projector. That projector was set by agreement with VASP, so a repeat in VASP isn't wholly independent. "}, "run_times": ["melt and quench of 2 cells with the learned potential PET-MAD, 64 runs (174 atoms): 2,315 to 6,805 s each on 4 vCPUs (AMD EPYC, Intel Xeon).", "r²SCAN relaxation in our DFT code, 128 runs (174 atoms): 188 to 1,014 s each on 16 vCPUs (AMD EPYC, Intel Xeon).", "HSE06 single point in our DFT code, 4 runs (174 atoms): 614 to 946 s each on 16 vCPUs (AMD EPYC, Intel Xeon)."]}